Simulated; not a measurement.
{"formula": "Cu3Sb", "space_group": "Fm-3m", "property": "optical response and colour of a metal", "method": {"name": "r²SCAN", "program": "dft", "known_error": "In our tests on 21 metals, its reflectance near 633 nm missed the measured one by 4 percentage points in the median, but by 19 to 28 in copper, TiN and AuAl₂, and in an earlier test by 38 in VN."}, "notes": ["The spectrum is that of independent particles, without local fields or spin–orbit coupling. The free electrons' damping isn't calculated, but taken as 0.1 eV. The transitions between bands are smeared by 0.1 eV, and their lifetimes, which would smooth peaks and dips, are left out.", "A reflectance is a flat surface's at normal incidence, and the colour is that of its mirror reflection in daylight. They and ε are means over polarisations. The film is free-standing and has that mean ε, and the sunlight is AM1.5G. The sphere is far smaller than the wavelength, and a value for a range is a mean over photon energy.", "r²SCAN puts the filled d bands of Cu too high, so any transitions from them begin too low, in a true metal by some tenths of an eV.", "The lowest plasmon is taken as the first energy at which ε₁ rises through zero with an ε₂ under 2, or under 5 if that zero is sharp. The strongest peak of energy loss can lie far higher. Over 8 eV ε₁ often grazes zero, so the plasmon can be many eV wide, and another zero could have counted. Its energy hasn't been tested against measurement.", "The remaining notes are on the crystal's structure and ground state.", "A real form can lie above another if it is made at high pressure or temperature. DFT can also misrank two forms, as r²SCAN puts rutile above anatase, and hcp Co above bcc."], "caution": "The crystal's structure or ground state is in some doubt; see the notes after the results.", "structure": {"cell": {"a": 6.169}, "sites": [["Cu", "4a", 0, 0, 0], ["Cu", "8c", 0.25, 0.25, 0.25], ["Sb", "4b", 0.5, 0.5, 0.5]], "relaxed_in": "r²SCAN", "starting_structure": "a calculated one from the Materials Project"}, "values": {"unscreened_plasma_energy_of_free_electrons_eV": 4.77, "lowest_plasmon_eV": 13.6, "interband_onset_eV": null, "reflectance_percent": {"450 nm": 69, "550 nm": 69, "633 nm": 67, "650 nm": 65}, "permittivity_at_633_nm": {"ε1": -1.6, "ε2": 46}, "interband_ε2": {"0.5 eV": 26, "0.75 eV": 24, "1 eV": 36, "1.25 eV": 43, "1.5 eV": 33, "2 eV": 44, "3 eV": 14, "5 eV": 6.5}, "plasmonic_quality_−ε1/ε2_at_633_nm": 0.04, "colour_CIELAB": {"L*": 86, "a*": -1, "b*": -1, "C*": 1}, "sunlight_absorbed_by_an_opaque_piece_percent": 35, "daylight_through_a_10_nm_film_percent": 10, "absorption_of_a_small_sphere_in_water_um2_per_um3": {"400 to 700 nm": 9.5, "700 to 1350 nm": 3.4}, "mean_interband_ε2_from_800_to_2500_nm": 33}, "ground_state": {"method": "r²SCAN", "program": "dft", "energy_above_hull_meV_per_atom": 210, "magnetic_order": "none"}, "notes_on_the_results": {"notes": ["The mean ε₁ first rises through zero at 0.76 eV, but with an ε₂ of 29 that is too damped to count as a plasmon. The lowest zero that is sharp, or has little loss, is the plasmon at 13.60 eV.", "Up to 8 eV, the mean ε₂ of the transitions between bands has local peaks of 50 at 1.2 eV, 47 at 1.9 eV and 9.6 at 6.0 eV. It is already over 1 at 0.3 eV, the lowest energy that is looked at, so no onset is given. A clear window, in which it stays under 1 just above the plasmon, is looked for only where the plasmon lies under 5 eV.", "Between 0.5 and 5 eV, a small sphere of it in water absorbs with its most prominent peak at 4.73 eV, where its cross-section for each volume is 75 μm² per μm³ and ε is −1.7 + 6.2i. The sphere's plasmon needs ε₁ near −3.5 and a small ε₂.", "The remaining notes are on the crystal's structure and ground state.", "Another structure of this formula, one built by analogy with a form of Cu₃As, in space group I-43d, lies 119 meV per atom below the crystal."]}, "run_times": {"this_property": ["r²SCAN single point with independent-particle optics (4 atoms, 1,024 k-points, 19 empty bands): 2.9 min on 4 vCPUs (AMD EPYC)."]}}